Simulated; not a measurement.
{"formula": "CeMg5Ru2", "space_group": "P4_2/ncm", "property": "orbital make-up of the electronic states", "method": {"name": "r²SCAN, with Löwdin's projections of the states", "program": "our DFT code", "known_error": "In our tests on 61 crystals, our DFT code and VASP agreed within 0.05 eV on a centre and 1 point on a share nine times in ten, but another choice of orbitals often changes a share by 10 to 60% of itself, and typically moves a centre by 0.1 eV, or by 0.3 for an early metal's d and 0.7 for a metal's p."}, "notes": ["Our DFT code projects the states on free atoms' orbitals, made orthogonal by Löwdin's method, and our own script averages over energy, so counts and shares are approximate.", "A shell's centre is the mean energy of the middle 80% of its filled states, over all its element's atoms, and its marks are the means around their 10% and 90% points. Its count includes its share of the bonds, so a formally empty shell has one too.", "Energies are from the Fermi level, and states are counted down to −12 eV, or −17 for Ce 5d. A shell may have gaps between its marks, so its centre is a mean and needn't be a level. Weight in a distant band can pull a mark far out, and the centre too.", "Densities of states are of both spins, and are converged to about 5%, except beside narrow peaks and in dips. Those at the Fermi level are averaged over about 0.1 eV, so beside a steep edge they take in its tail.", "The d shell of Ce is wide enough to take in part of the neighbours' states, so its weight in the filled states and at the Fermi level can be too high.", "These states are calculated without spin–orbit coupling, which would split Ce 4f.", "The remaining notes are on the crystal's structure and ground state.", "r²SCAN leaves the 4f electron of trivalent Ce at the Fermi level, which can make an insulator a metal. A partly filled 4f shell has several states in r²SCAN, and a calculation can end in one that is up to 0.1 eV per atom above the lowest."], "caution": "Some of these results are doubtful; see the notes after them.", "values": {"filled_shells": {"Ce 5d": {"electrons_per_atom": 2.9, "centre_eV": -2.68, "lower_mark_eV": -4.0, "upper_mark_eV": -0.6}, "Ce 4f": {"electrons_per_atom": 1.2, "centre_eV": -1.67, "lower_mark_eV": -2.8, "upper_mark_eV": -0.5}, "Ru 4d": {"electrons_per_atom": 7.8, "centre_eV": -2.3, "lower_mark_eV": -3.5, "upper_mark_eV": -1.2}}, "states_at_the_fermi_level_per_eV_per_atom": 0.35, "mean_states_per_eV_per_atom_in_ranges_from_the_fermi_level": {"−1.5 to 0 eV": 0.55, "−0.3 to 0 eV": 0.43, "0 to 0.3 eV": 0.45, "0 to 1.5 eV": 1.12}, "shares_at_the_fermi_level_percent": {"Ru 4d": 18, "Ce 5d": 15, "Ce 4f": 9, "the rest": 57}, "states_at_the_fermi_level_per_eV_per_atom_of_its_element": {"Ce 5d": 0.42, "Ce 4f": 0.26, "Ru 4d": 0.25}}, "structure": {"origin_choice": 2, "cell": {"a": 9.576, "c": 7.264}, "sites": [["Ce", "4e", 0.25, 0.25, 0.0788], ["Mg", "4c", 0, 0, 0.5], ["Mg", "16j", 0.0517, 0.7021, 0.6496], ["Ru", "8i", 0.0883, 0.0883, 0.1581]], "relaxed_in": "r²SCAN", "starting_structure": "a calculated one from the Materials Project"}, "ground_state": {"method": "r²SCAN", "program": "our DFT code", "energy_above_hull_meV_per_atom": 0, "magnetic_order": "none"}, "notes_on_the_results": {"notes": ["Within 1.5 eV of the Fermi level the density of states, per eV and atom and averaged over about 0.1 eV, is highest (2.49) at +0.90 eV. It stays above half of that from +0.78 to +1.03 eV. Within 1.5 eV of the Fermi level it is lowest (0.35) at the Fermi level.", "The rest of the states lies in shells that aren't named, such as most elements' outer s, or in no orbital, as between the atoms. At the Fermi level it is so large that the named shells are a poor description. Most metals' empty p shells aren't projected on, so their neighbours' counts and shares take in part of that weight."]}, "run_times": {"this_property": ["Our DFT code, r²SCAN single point with density of states (32 atoms, 80 k-points, 441-point k-mesh for the density of states): 67 s on 16 vCPUs (AMD EPYC)."]}}